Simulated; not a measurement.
{"formula": "MnOSe", "space_group": "Pnma", "property": "lattice thermal conductivity", "of": {"temperature_K": 600}, "method": {"name": "the phonons' Boltzmann equation with three-phonon, four-phonon and isotope scattering but none by spins, and wave-like tunnelling between branches, on forces from r²SCAN+rVV10", "program": "The DFT code, phono3py 4.13 and FourPhonon 1.3, with our own scripts for the force constants", "known_error": "In our test of r²SCAN+rVV10 near 300 K on 14 crystals of layers or chains, and none of molecules, it was typically a factor of 1.4 from the measured value, and mostly too high. None of those was a metal or a magnet, or held hydrogen."}, "notes": ["The conductivity is a mean over directions, for the perfect lattice as it is at 0 K, whether or not that survives to this temperature.", "The force constants were fitted to the forces in 58 randomly displaced supercells, without the long-range forces of Born charges, for which the crystal's gap in r²SCAN+rVV10 is too narrow.", "Across weak bonds the value is the least sure: in three layered crystals, other random supercells moved it by 11 to 24%, and the ratio of the best direction to the worst by up to 37%.", "The strongest bonds set the cubic forces' share, which says little of a loosely held atom.", "The carriers' medians are weighted by the heat that each mode carries, and that of the free path needn't be the product of the other two. These medians follow whichever modes still carry the heat, so more scattering can raise them.", "The carriers' speed along a direction is only its part that way, and the figures that name no direction are of the mean.", "Branches are counted from the lowest at each wavevector.", "The phonons' mesh has 765 wavevectors, and a listed mode's share of the heat is that of all its equivalent wavevectors together. The modes nearest Γ also stand for the longer waves that the mesh misses, so their shares, and those of the lowest frequencies, depend on the mesh.", "Tunnelling between branches is in the conductivity, and is left out of the shares of the heat and of the medians.", "The grains' walls are taken to scatter every phonon. The values by axis within one grain include tunnelling.", "The crystal is taken as perfectly ordered, and any mixing of its elements on one kind of site, as in a solid solution, would usually lower the conductivity, and greatly if their masses differ widely.", "The heat capacity and the diffusivity too are the vibrations' alone.", "Wavevectors q are in the reciprocal axes of the conventional cell.", "The remaining notes are on the crystal's structure and ground state.", "Without a U, the gap in r²SCAN+rVV10 of a compound with moments on an open d shell can be several times too narrow.", "r²SCAN+rVV10 can choose the wrong magnetic order, or give one to a crystal that really has none."], "caution": "The crystal's structure or ground state is in some doubt; see the notes after the results.", "values": {"conductivity_W_per_m_K": 14, "conductivity_by_axis_W_per_m_K": {"a": 18, "b": 21, "c": 1.4}, "isotopically_pure_conductivity_W_per_m_K": 14, "conductivity_in_100_nm_grains_W_per_m_K": 8.5, "conductivity_by_axis_within_one_100_nm_grain_W_per_m_K": {"a": 11, "b": 14, "c": 0.7}, "frequency_below_which_heat_is_carried_in_100_nm_grains_cm-1": {"50%": 79, "90%": 152}, "percent_of_heat_by_the_lowest_three_branches_in_100_nm_grains": 40, "lattice_thermal_diffusivity_mm2_per_s": 5.4, "isochoric_heat_capacity_MJ_per_m3_K": 2.53, "heat_carriers": {"median_free_path_nm": 51, "median_speed_km_per_s": 3.1, "median_lifetime_ps": 14, "percent_of_heat_capacity_that_carries_half_the_heat": 1.8}, "heat_carriers_along_the_best_direction": {"median_speed_km_per_s": 2.6, "median_lifetime_ps": 12, "percent_of_heat_capacity_that_carries_half_the_heat": 1.5}, "heat_carriers_along_the_worst_direction": {"median_speed_km_per_s": 1.4, "median_lifetime_ps": 39, "percent_of_heat_capacity_that_carries_half_the_heat": 0.08}, "frequency_below_which_heat_is_carried_cm-1": {"50%": 68, "90%": 135}, "percent_of_heat_by_frequency_cm-1": {"0 to 40": 27, "40 to 60": 17, "60 to 80": 21, "80 to 100": 12, "100 to 120": 8, "120 to 140": 5, "140 to 160": 4, "160 to 180": 1, "over 180": 4}, "percent_of_heat_by_branch": {"1": 13, "2": 14, "3": 16, "4": 15, "5": 18, "6": 10, "7 to 36": 14}, "modes_that_carry_the_most_heat": [{"branch": 4, "at": "q = (1/9, 0, 1/5)", "equivalent_wavevectors": 4, "frequency_cm-1": 38, "speed_km_per_s": 5.1, "lifetime_ps": 70, "percent_of_heat": 2.8}, {"branch": 4, "at": "q = (1/9, 0, 0)", "equivalent_wavevectors": 2, "frequency_cm-1": 37, "speed_km_per_s": 5.4, "lifetime_ps": 93, "percent_of_heat": 2.6}, {"branch": 3, "at": "q = (0, 1/17, 1/5)", "equivalent_wavevectors": 4, "frequency_cm-1": 34, "speed_km_per_s": 5.1, "lifetime_ps": 67, "percent_of_heat": 2.5}, {"branch": 3, "at": "q = (0, 1/17, 0)", "equivalent_wavevectors": 2, "frequency_cm-1": 33, "speed_km_per_s": 5.4, "lifetime_ps": 78, "percent_of_heat": 1.9}, {"branch": 2, "at": "q = (1/9, 1/17, 1/5)", "equivalent_wavevectors": 8, "frequency_cm-1": 32, "speed_km_per_s": 3.3, "lifetime_ps": 65, "percent_of_heat": 1.9}, {"branch": 5, "at": "q = (1/9, 1/17, 1/5)", "equivalent_wavevectors": 8, "frequency_cm-1": 52, "speed_km_per_s": 5.2, "lifetime_ps": 26, "percent_of_heat": 1.9}, {"branch": 2, "at": "q = (1/9, 1/17, 0)", "equivalent_wavevectors": 4, "frequency_cm-1": 30, "speed_km_per_s": 3.4, "lifetime_ps": 75, "percent_of_heat": 1.3}, {"branch": 5, "at": "q = (1/9, 1/17, 2/5)", "equivalent_wavevectors": 8, "frequency_cm-1": 54, "speed_km_per_s": 4.8, "lifetime_ps": 22, "percent_of_heat": 1.2}], "heat_capacity_weighted_anharmonic_linewidth_percent_of_frequency": 1.9, "cubic_forces_at_classical_thermal_displacements_percent_of_harmonic": 25, "four_phonon_percent_of_heat_carrying_phonons_scattering": 8, "tunnelling_percent_of_conductivity": 1}, "structure": {"cell": {"a": 5.494, "b": 3.168, "c": 10.77}, "sites": [["Mn", "4c", 0.2161, 0.25, 0.0003], ["O", "4c", 0.4161, 0.25, 0.5848], ["Se", "4c", 0.0784, 0.25, 0.3641]], "relaxed_in": "r²SCAN+rVV10", "starting_structure": "a calculated one from the Alexandria database"}, "ground_state": {"method": "r²SCAN+rVV10", "program": "dft", "energy_above_hull_meV_per_atom": 141, "magnetic_order": "antiferromagnetic"}, "notes_on_the_results": {"notes": ["The forces are those of the antiferromagnetic state that was calculated, at 0 K. Its spins then have less symmetry than the crystal, so the fit averages the force constants over their domains, and misses the harmonic forces by 2.9%. Heat that the spins carry is left out, and so is their scattering of phonons. That scattering would lower the lattice's part, above all where the spins are disordered. In our test at 300 K, MnF₂, MnO and MnTe, and NiO and Fe₂O₃ with a U, came out at 0.7 to 1.4 times their measured conductivities, but Cr₂O₃ at 3.4 times.", "The conductivity would be 12% higher without four-phonon scattering, and 10% lower in the relaxation-time approximation.", "Our own correction for the longest sound waves, which phono3py's mesh samples poorly, gives 8% of the conductivity.", "By the fitted force constants, the lowest optical mode at Γ is 24 cm⁻¹, moving the atoms mostly along b, with 53% of its kinetic energy on Se, 37% on Mn and 10% on O; and the lowest mode of the waves that double the cell, at q = (0, 0, 1/2), is 17 cm⁻¹, moving the atoms mostly along b, with 53% of its kinetic energy on Se, 37% on Mn and 10% on O. Under 40 cm⁻¹ the fit can be off by tens of cm⁻¹, and can hide a weak instability. A mode can be low because its atoms are heavy, so these shares needn't show which atom is held most loosely.", "A separate calculation of its harmonic spectrum, by frozen waves, found no imaginary mode at its own wavevectors.", "The remaining notes are on the crystal's structure and ground state.", "In its magnetic order, a distortion strains the crystal by up to 0.3%, which is averaged out in the structure that is given."]}, "run_times": {"this_property": ["Drawing of randomly displaced supercells: 2 s on 4 vCPUs (Intel Xeon).", "r²SCAN+rVV10 single point, 62 runs (spin-polarised): from 82 s (72 atoms, 18 k-points) to 5.4 min (120 atoms, 3×3×3 k-mesh) on 16 vCPUs (AMD EPYC), summing to 2.7 h.", "phono3py and FourPhonon, phonon Boltzmann transport with three-phonon scattering and randomly sampled four-phonon processes, after a fit of force constants to given forces (12 atoms, 765 three-phonon q-points): 3.0 min on 16 vCPUs (AMD EPYC).", "Together these used 43 vCPU-hours."]}}